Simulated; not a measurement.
{"formula": "La2MgIr4Sb3", "space_group": "P-4m2", "property": "electric field gradients and quadrupole couplings", "method": {"name": "r²SCAN", "program": "dft", "known_error": "These runs use's own PAW data, which differ from the ground state's."}, "notes": ["The gradients are for atoms at rest. Vzz is the tensor's principal value of largest size. A coupling is the size of eQVzz/h, for the isotope's tabulated quadrupole moment Q (Stone, IAEA, INDC(NDS)-0833, 2021). A site's number counts its element's sites in the structure's order.", "Spin–orbit coupling is left out, which can move the gradients at and beside Ir and Sb. In our tests it moved some heavy elements' by next to nothing, and Bi's in Bi₂Se₃ by over half."], "caution": "Some of these results are doubtful; see the notes after them.", "values": {"sites": {"La": {"Vzz_1e21_V_per_m2": 7.13, "asymmetry": 0.1, "isotope": "139La", "quadrupole_coupling_size_MHz": 35.5, "highest_NQR_line_MHz": 7.6}, "Mg": {"Vzz_1e21_V_per_m2": -0.18, "asymmetry": 0.0, "isotope": "25Mg", "quadrupole_coupling_size_MHz": 0.863, "highest_NQR_line_MHz": 0.259}, "Ir1": {"Vzz_1e21_V_per_m2": -12.1, "asymmetry": 0.0, "Vzz_axis": "along c", "isotope": "191Ir", "quadrupole_coupling_size_MHz": 238, "highest_NQR_line_MHz": 119}, "Ir2": {"Vzz_1e21_V_per_m2": -10.1, "asymmetry": 0.0, "Vzz_axis": "along c", "isotope": "191Ir", "quadrupole_coupling_size_MHz": 199, "highest_NQR_line_MHz": 99.7}, "Ir3": {"Vzz_1e21_V_per_m2": 28.4, "asymmetry": 0.4, "Vzz_axis": "at right angles to c", "isotope": "191Ir", "quadrupole_coupling_size_MHz": 560, "highest_NQR_line_MHz": 287}, "Sb1": {"Vzz_1e21_V_per_m2": 2.74, "asymmetry": 0.0, "isotope": "121Sb", "quadrupole_coupling_size_MHz": 36.0, "highest_NQR_line_MHz": 10.8}, "Sb2": {"Vzz_1e21_V_per_m2": -7.29, "asymmetry": 0.41, "isotope": "121Sb", "quadrupole_coupling_size_MHz": 95.7, "highest_NQR_line_MHz": 27.8}}}, "structure": {"cell": {"a": 4.346, "c": 11.242}, "sites": [["La", "2g", 0, 0.5, 0.246], ["Mg", "1a", 0, 0, 0], ["Ir", "1c", 0.5, 0.5, 0.5], ["Ir", "1d", 0, 0, 0.5], ["Ir", "2g", 0, 0.5, 0.8616], ["Sb", "1b", 0.5, 0.5, 0], ["Sb", "2g", 0, 0.5, 0.6334]], "relaxed_in": "r²SCAN", "starting_structure": "a calculated one from the Alexandria database"}, "ground_state": {"method": "r²SCAN", "program": "dft", "energy_above_hull_meV_per_atom": 39, "magnetic_order": "none"}, "notes_on_the_results": {"notes": ["By Löwdin's projections in the DFT code, Ir1's d orbitals hold 8.20 electrons, and dxy + dx²−y² − (dxz + dyz)/2 − dz² is −0.18, with z along the axis of Vzz; Ir2's d orbitals hold 8.18 electrons, and dxy + dx²−y² − (dxz + dyz)/2 − dz² is −0.11, with z along the axis of Vzz; Ir3's d orbitals hold 8.40 electrons, and dxy + dx²−y² − (dxz + dyz)/2 − dz² is −0.10, with z along the axis of Vzz. These counts move charge from anions to cations, so they compare only between sites with like neighbours, and to about 0.03 electron. A positive imbalance makes Vzz more positive, but uneven p orbitals, which aren't counted, often outweigh it.", "The gradient at Ir1, Ir2 and Ir3 is less sure than the known error says.", "At La, Mg, Sb1 and Sb2, a coarser mesh of k-points may change the gradient by up to a quarter, or by 0.04 × 10²¹ V/m² where it is small."]}, "run_times": {"this_property": ["r²SCAN single point with electric field gradients (10 atoms, 1,960 k-points): 3.5 min on 4 vCPUs (Intel Xeon).", "r²SCAN single point with electric field gradients on a coarser k-mesh as a check (10 atoms, 864 k-points): 76 s on 4 vCPUs (Intel Xeon).", "r²SCAN single point (10 atoms, 384 k-points): 38 s on 4 vCPUs (AMD EPYC).", "Together these used 22 vCPU-minutes."]}}